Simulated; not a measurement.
{"compound": "Zn2(S2CNEt2)2(Et)2", "formula": "C14H30N2S4Zn2", "g_per_mol": 485.4, "ligands_with_charges_guessed_from_their_bond_lengths": {"S2CNEt2": "CCN(CC)C(=S)[S-], bound by 2 S to 2 metal atoms", "Et": "C[CH2-], bound by 1 C"}, "crystal": "The start is a measured structure (at 293 K, Malik et al., 1996, doi:10.1107/S0108270196002831; COD 2005251). As it's used here, it's in P2_1/c and is made of molecules, with 2 C14H30N2S4Zn2 in a primitive cell.", "method": "Plane-wave PAW DFT in VASP 6.6.1, at 520 eV, without spin–orbit coupling. rev-vdW-DF2 relaxed the crystal, with its cell and in its starting symmetry unless a mode at Γ proved clearly unstable, and the free molecule. r²SCAN-D4, r²SCAN+rVV10 and, in all but the dearest crystals, PBE0-D4 are single points on those structures. The compound is taken to stay this crystal and to evaporate whole: melting, other crystal forms, the loss of a ligand and decomposition weren't calculated, so a value doesn't show that it can be sublimed. Each molecule is in a cube that keeps it over 9 Å from its images, with a dipole correction. The crystal's k-mesh is 2×2×1 for its energies, in a primitive cell of 7.5×9.7×14.5 Å, and repeats over at least 10.5 Å for its relaxation. PBE0's exact exchange is cut off at 7 Å in both phases. No other size of molecule was tried in the vapour. Every method shares rev-vdW-DF2's harmonic vibrations. The crystal has no thermal expansion or disorder, which overstates the entropy of sublimation and the pressure. The gas is ideal, with one conformer and any mirror image. Above its melting point the real pressure is the liquid's, which is lower. The vibrations come from finite differences, of 0.007 Å in the gas and 0.015 Å in the crystal, in a cell of 208 atoms at one k-point, with Phonopy and no dipole–dipole correction. Imaginary modes count as real, and none as under 8 cm⁻¹. By our own approximation, each group that can turn has a weak further spring, so that its entropy tends to a free rotor's and doesn't grow without limit.", "known_errors": ["In a check against measurements, rev-vdW-DF2 met our marks for enthalpies and temperatures, but missed our mark for changes between like compounds. They're mostly halides, carbonyls, cyclopentadienyls and β-diketonates, with no amide or alkoxide. Some vibrations, single points and gases' shapes were redone after its first scores.", "On 69 measured crystals the enthalpy's mean error was 13% in rev-vdW-DF2, 13% in r²SCAN-D4, 19% in r²SCAN+rVV10 and 11% in PBE0-D4, with biases of +8%, +3%, +17% and +3%. Part of that is the measurements', as two of one compound differ by 13% on average, in the 39 that have several. In rev-vdW-DF2 the change between 92 like pairs was off by 14 kJ/mol (81% of its mean size), with the right sign in 40 of the 53 changes of 10 kJ/mol or more.", "On 29, the kelvins at which a measured pressure is reached were off by 8%, 12%, 8% and 12%, in that order of methods, and the pressures by a mean 1.0, 1.6, 1.0 and 1.7 powers of ten. For the 16 metal-organics, hypothetical packings included, log10 of the calculated pressure over the measured one averaged +1.2, +1.9, +0.1 and +2.4, and 9 M(acac)3's entropies of sublimation were 12 to 20% too high, which r²SCAN+rVV10's high enthalpies offset.", "Hypothetical packings were off by 24% in 25 enthalpies and 15% in 6 temperatures, in rev-vdW-DF2. The worst temperature, ZrBr4's, was off by -44%.", "A second DFT program, our DFT code, repeated 44 early crystals' static energies on the same structures. It differed by a mean 1.5% in r²SCAN+rVV10, but was always lower in rev-vdW-DF2: by 4 to 7% for compounds with carbon, and by up to 18% for halides.", "In small crystals, 680 eV (six tested) or finer grids (five) moved the static energies by 0.6% at most. Another 3 Å on the least vacuum and the mesh's least repeat (eleven) moved them by up to 0.3%, or 2% in SbI3. A larger cell for the vibrations moved six crystals' entropies by up to 1.6%, and their lowest optical modes by up to 7%, but in 39 whose first cell had forces of over 0.04 eV/Å it moved the entropy by up to 6%, and in 17 of those a low mode by 10 to 58%. ", "For a random 30 early molecules of over 35 atoms, a longer search of the gas's shapes, from another seed, gained at most 0.6 kJ/mol (0.3% of the static energy). "], "spin": {"net_unpaired_electrons": "0", "about": "No other spin of the crystal's own molecule was calculated. The monomer's spin was chosen separately."}, "sublimation": [{"change": "Zn2(S2CNEt2)2(Et)2, crystal → Zn2(S2CNEt2)2(Et)2, gas", "static_energy_kJ_per_mol": {"rev-vdW-DF2": 169.9, "r²SCAN-D4": 153.5, "r²SCAN+rVV10": 173.2, "PBE0-D4": 150.0, "range": "23.2 kJ/mol, 14% of their mean size"}, "enthalpy_at_298_K_kJ_per_mol": {"rev-vdW-DF2": 167.1, "r²SCAN-D4": 150.7, "r²SCAN+rVV10": 170.5, "PBE0-D4": 147.3, "range": "23.2 kJ/mol, 15% of their mean size"}, "entropy_at_298_K_and_1_bar_J_per_mol_K": 260, "zero_point_change_kJ_per_mol": -1.7}, {"change": "1/2 Zn2(S2CNEt2)2(Et)2, crystal → ZnC7H15NS2 (the monomer), gas", "static_energy_kJ_per_mol": {"rev-vdW-DF2": 123.6, "r²SCAN-D4": 119.5, "r²SCAN+rVV10": 131.1, "PBE0-D4": 117.6, "range": "13.5 kJ/mol, 11% of their mean size"}, "enthalpy_at_298_K_kJ_per_mol": {"rev-vdW-DF2": 120.2, "r²SCAN-D4": 116.1, "r²SCAN+rVV10": 127.7, "PBE0-D4": 114.2, "range": "13.5 kJ/mol, 11% of their mean size"}, "entropy_at_298_K_and_1_bar_J_per_mol_K": 236, "zero_point_change_kJ_per_mol": -1.9}], "vapour_pressure_over_the_crystal": {"°C": [25, 100, 150, 200], "log10_Pa": {"r²SCAN-D4": [-3.0, 1.1, 3.0, 4.4], "r²SCAN+rVV10": [-5.0, -0.6, 1.5, 3.2], "PBE0-D4": [-2.7, 1.3, 3.2, 4.6]}, "K_at_which_it_is_133_Pa_(1_Torr)": {"rev-vdW-DF2": 414, "r²SCAN-D4": 400, "r²SCAN+rVV10": 440, "PBE0-D4": 393, "range": "47 K, 11% of their mean size"}, "share_of_the_molecules_there": {"Zn2(S2CNEt2)2(Et)2": {"rev-vdW-DF2": 2.2e-05, "r²SCAN-D4": 0.00053, "r²SCAN+rVV10": 0.00015, "PBE0-D4": 0.00072}, "ZnC7H15NS2 (the monomer)": {"rev-vdW-DF2": 1.0, "r²SCAN-D4": 1.0, "r²SCAN+rVV10": 1.0, "PBE0-D4": 1.0}}}, "parts_of_the_first_static_energy_kJ_per_mol": {"parting_the_rigid_molecules_in_rev-vdW-DF2": 175.9, "their_relaxing_in_the_gas_in_rev-vdW-DF2": -6.1, "the_D4_term_of_r²SCAN-D4": 92.1, "the_D4_term_of_PBE0-D4": 153.3}, "in_rev-vdW-DF2": {"mean_bonds_Å": {"measured": {"Zn–S": 2.455, "Zn–C": 1.956}, "relaxed_crystal": {"Zn–S": 2.472, "Zn–C": 1.977}, "gas": {"Zn–S": 2.476, "Zn–C": 1.975}}, "crystal": {"density_g_per_cm3": 1.546, "short_contacts_between_molecules_Å": {"H···H": 2.11, "S···H": 2.87, "C···H": 2.84, "Zn···C": 4.21}, "lowest_optical_modes_at_Γ_cm-1": "18 28 31 33 36 37 42 46 47 52 53 58", "space_group": "P2_1/c", "hall_symbol": "-P 2ybc", "cell_Å_and_degrees": [7.477, 9.67, 14.46, 90.0, 93.88, 90.0], "fractional_sites": "Zn 0.3001 0.9045 0.5014; S 0.3193 0.8931 0.3367; S 0.6190 0.8439 0.4781; N 0.6564 0.8463 0.2943; C 0.5431 0.8601 0.3612; C 0.5879 0.9912 0.1538; C 0.9034 0.6755 0.3134; C 0.0972 0.6706 0.5713; C 0.5933 0.8463 0.1955; C 0.8506 0.8275 0.3140; C 0.1340 0.8248 0.5878; H 0.5444 0.9855 0.0795; H 0.7210 0.0401 0.1599; H 0.4932 0.0575 0.1885; H 0.0497 0.6671 0.3263; H 0.8652 0.6264 0.2462; H 0.8387 0.6188 0.3680; H 0.0058 0.6267 0.6208; H 0.2213 0.6086 0.5781; H 0.0347 0.6510 0.5013; H 0.6859 0.7795 0.1596; H 0.4598 0.7978 0.1889; H 0.8889 0.8752 0.3814; H 0.9176 0.8857 0.2606; H 0.1897 0.8425 0.6597; H 0.0070 0.8838 0.5802"}, "gas": {"Zn2(S2CNEt2)2(Et)2": {"search": "The learned potential OrbMol-v2 relaxed 40 shaken starts, with any groups turned, and no other isomer tried. DFT relaxed the shape that it has in the crystal's start, and the potential's lowest. The first ended lower, by 1.7 kJ/mol.", "ligand_atoms_at_bonding_distance": "Zn has 1 C and 3 S (×2)", "dipole_D": 0.0, "symmetry_within_0.3_Å": {"symmetry_number": 1}, "lowest_modes_cm-1": "12 27 34 40 48 49 54 60 62 67 76 79", "structure_Å": "Zn 1.273 -1.072 0.474; Zn -1.273 1.072 -0.474; S -0.456 -2.029 1.817; S 0.456 2.029 -1.817; S -0.699 -1.323 -1.055; S 0.699 1.323 1.055; N -2.691 -2.396 0.394; N 2.691 2.396 -0.394; C -1.419 -1.969 0.399; C 1.419 1.969 -0.399; C -3.999 -1.830 2.428; C -3.432 -3.657 -1.613; C 3.999 1.830 -2.428; C 3.432 3.657 1.613; C 3.189 -2.022 -1.527; C -3.189 2.022 1.527; C -3.328 -2.930 1.607; C -3.530 -2.361 -0.813; C 3.328 2.930 -1.607; C 3.530 2.361 0.813; C 3.126 -1.421 -0.116; C -3.126 1.421 0.116; H -4.485 -2.266 3.314; H -4.765 -1.302 1.840; H -3.254 -1.096 2.766; H -4.097 -3.610 -2.488; H -3.726 -4.527 -1.007; H -2.402 -3.808 -1.968; H 4.485 2.266 -3.314; H 4.765 1.302 -1.840; H 3.254 1.096 -2.766; H 4.097 3.610 2.488; H 3.726 4.527 1.007; H 2.402 3.808 1.968; H 4.228 -2.191 -1.865; H 2.706 -1.369 -2.272; H 2.669 -2.992 -1.578; H -4.228 2.191 1.865; H -2.706 1.369 2.272; H -2.669 2.992 1.578; H -4.063 -3.683 1.282; H -2.558 -3.442 2.201; H -3.220 -1.503 -1.424; H -4.565 -2.179 -0.479; H 4.063 3.683 -1.282; H 2.558 3.442 -2.201; H 3.220 1.503 1.424; H 4.565 2.179 0.479; H 3.689 -0.472 -0.081; H 3.611 -2.094 0.610; H -3.689 0.472 0.081; H -3.611 2.094 -0.610"}, "ZnC7H15NS2 (the monomer)": {"search": "The learned potential OrbMol-v2 relaxed 40 shaken starts, with its groups turned and its ligands swung about the metal. DFT relaxed the shape that it has in the crystal's start, and the potential's lowest. They ended within 0.3 kJ/mol.", "net_unpaired_electrons": 0, "ligand_atoms_at_bonding_distance": "Zn has 1 C and 2 S", "dipole_D": 4.48, "symmetry_within_0.3_Å": {"symmetry_number": 1, "is_chiral": true}, "lowest_modes_cm-1": "17 32 37 73 75 86 100 138 158 184 214 224", "structure_Å": "Zn 0.199 -1.099 1.409; S 1.290 0.772 0.484; S -1.128 -0.628 -0.511; N -0.046 1.505 -1.720; C 0.029 0.642 -0.695; C -2.328 2.242 -2.370; C 2.114 2.182 -2.746; C -0.993 -3.365 2.847; C -1.102 1.412 -2.739; C 0.922 2.599 -1.889; C 0.201 -2.403 2.869; H -3.085 2.170 -3.165; H -2.071 3.304 -2.240; H -2.772 1.871 -1.435; H 2.803 3.030 -2.872; H 1.794 1.851 -3.746; H 2.661 1.360 -2.263; H -0.956 -4.085 3.684; H -1.028 -3.952 1.916; H -1.952 -2.829 2.924; H -0.664 1.757 -3.689; H -1.371 0.353 -2.856; H 1.254 2.920 -0.892; H 0.380 3.440 -2.351; H 1.151 -2.961 2.814; H 0.233 -1.843 3.819"}}}, "run_times": ["r²SCAN single point on a molecule, to choose its spin, in VASP, 2 runs (26 to 52 atoms): 47 to 58 s each on 16 vCPUs (AMD EPYC).", "rev-vdW-DF2 relaxation of a crystal and its cell in VASP (104 atoms): 387 s on 16 vCPUs (AMD EPYC).", "rev-vdW-DF2 force constants of a crystal by finite differences in VASP, 4 runs (208 atoms): 2,220 to 3,234 s each on 32 vCPUs (AMD EPYC, Intel Xeon).", "phonons and free energies from the force constants, in Phonopy (104 atoms): 5 s on 4 vCPUs (AMD EPYC).", "single points on a crystal, up to r²SCAN+rVV10, in VASP (104 atoms): 344 s on 16 vCPUs (AMD EPYC).", "single points on a crystal, up to PBE0, in VASP (104 atoms): 1,749 s on 16 vCPUs (AMD EPYC).", "rev-vdW-DF2 single point on a molecule in its crystal's shape, in VASP (52 atoms): 225 s on 16 vCPUs (AMD EPYC).", "a search of a molecule's shapes, with the learned potential OrbMol-v2, 4 runs (26 to 52 atoms): 36 to 177 s each on 8 vCPUs (AMD EPYC, Intel Xeon).", "rev-vdW-DF2 relaxation of a molecule in VASP, 4 runs (26 to 52 atoms): 317 to 1,829 s each on 16 vCPUs (AMD EPYC).", "rev-vdW-DF2 force constants of a molecule by finite differences in VASP, 8 runs (26 to 52 atoms): 2,260 to 2,550 s each on 16 vCPUs (AMD EPYC).", "single points on a molecule, up to r²SCAN+rVV10, in VASP, 2 runs (26 to 52 atoms): 385 to 879 s each on 16 vCPUs (AMD EPYC).", "single points on a molecule, up to PBE0, in VASP, 2 runs (26 to 52 atoms): 152 to 735 s each on 16 vCPUs (AMD EPYC)."]}